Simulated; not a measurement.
{"formula": "Ti4V2C3As3", "space_group": "C2/c", "property": "orbital make-up of the electronic states", "method": {"name": "r²SCAN, with Löwdin's projections of the states", "program": "our DFT code", "known_error": "In our tests on 61 crystals, our DFT code and VASP agreed within 0.05 eV on a centre and 1 point on a share nine times in ten, but another choice of orbitals often changes a share by 10 to 60% of itself, and typically moves a centre by 0.1 eV, or by 0.3 for an early metal's d and 0.7 for a metal's p."}, "notes": ["Our DFT code projects the states on free atoms' orbitals, made orthogonal by Löwdin's method, and our own script averages over energy, so counts and shares are approximate.", "A shell's centre is the mean energy of the middle 80% of its filled states, over all its element's atoms, and its marks are the means around their 10% and 90% points. Its count includes its share of the bonds, so a formally empty shell has one too.", "Energies are from the Fermi level, and states are counted down to −17 eV. A shell may have gaps between its marks, so its centre is a mean and needn't be a level. Weight in a distant band can pull a mark far out, and the centre too.", "Densities of states are of both spins, and are converged to about 5%, except beside narrow peaks and in dips. Those at the Fermi level are averaged over about 0.1 eV, so beside a steep edge they take in its tail.", "The rest of the states lies in shells that aren't named, such as most elements' outer s, or in no orbital, as between the atoms. Most metals' empty p shells aren't projected on, so their neighbours' counts and shares take in part of that weight."], "structure": {"cell": {"a": 9.513, "b": 5.518, "c": 12.063, "beta": 105.23}, "sites": [["Ti", "8f", 0.116, 0.0815, 0.0972], ["Ti", "8f", 0.2166, 0.0843, 0.4028], ["V", "8f", 0.0549, 0.4159, 0.9119], ["C", "4c", 0.25, 0.25, 0], ["C", "8f", 0.0824, 0.2528, 0.5001], ["As", "4e", 0, 0.9039, 0.25], ["As", "8f", 0.1604, 0.4225, 0.2501]], "relaxed_in": "r²SCAN", "starting_structure": "a calculated one from the Open Quantum Materials Database"}, "values": {"filled_shells": {"Ti 3d": {"electrons_per_atom": 2.9, "centre_eV": -2.69, "lower_mark_eV": null, "upper_mark_eV": -0.4}, "V 3d": {"electrons_per_atom": 3.9, "centre_eV": -2.48, "lower_mark_eV": -6.3, "upper_mark_eV": -0.3}, "C 2p": {"electrons_per_atom": 3.4, "centre_eV": -3.65, "lower_mark_eV": -5.3, "upper_mark_eV": -2.5}, "As 4s": {"electrons_per_atom": 1.6, "centre_eV": -11.38, "lower_mark_eV": -13.1, "upper_mark_eV": -8.2}, "As 4p": {"electrons_per_atom": 3.7, "centre_eV": -3.55, "lower_mark_eV": -6.2, "upper_mark_eV": -0.9}}, "states_at_the_fermi_level_per_eV_per_atom": 0.51, "mean_states_per_eV_per_atom_in_ranges_from_the_fermi_level": {"−1.5 to 0 eV": 0.47, "−0.3 to 0 eV": 0.62, "0 to 0.3 eV": 0.34, "0 to 1.5 eV": 0.5}, "shares_at_the_fermi_level_percent": {"Ti 3d": 43, "V 3d": 31, "As 4p": 18, "C 2p": 5, "As 4s": 1, "the rest": 2}, "states_at_the_fermi_level_per_eV_per_atom_of_its_element": {"Ti 3d": 0.65, "V 3d": 0.95, "C 2p": 0.11, "As 4s": 0.015, "As 4p": 0.36}}, "ground_state": {"method": "r²SCAN", "program": "our DFT code", "energy_above_hull_meV_per_atom": 8, "magnetic_order": "none"}, "notes_on_the_results": {"notes": ["Part of Ti 3d lies far down, among the s bands, which pull its lower mark down to −7.6 eV, so that isn't given as a value.", "Within 1.5 eV of the Fermi level the density of states, per eV and atom and averaged over about 0.1 eV, is highest (0.71) at +1.05 eV. Within 1.5 eV of the Fermi level it is lowest (0.25) at −1.25 eV."]}, "run_times": {"this_property": ["Our DFT code, r²SCAN single point with density of states (24 atoms, 192 k-points, 1,176-point k-mesh for the density of states): 3.1 min on 16 vCPUs (Intel Xeon)."]}}